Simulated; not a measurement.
{"film": "amorphous Al₂O₃", "guest": "Tl", "method": "Plane-wave PAW DFT in our DFT code, at Γ, in fixed periodic cells with one added atom of the guest. Many starts were proposed by a learned potential, and r²SCAN found every structure here, with a cutoff of 330 eV, coarse grids and a held total spin. Energies are single points at those structures, with a free spin and the program's search for lower electronic states, in r²SCAN, r²SCAN+rVV10 and PBEsol at 570 eV, and in HSE06 and DD-PBE0 at 510 eV. (The cutoffs are smooth, and the program's warnings quote their upper ends, 10% higher.) Another method may prefer another site, spin or path than r²SCAN's. DD-PBE0 is PBE0 with 1/ε∞ of exact exchange, here 0.36. A full shell with a wide gap was tested for a magnetic state only in r²SCAN. There is no spin–orbit coupling, and no thermal or zero-point term. A cell's highest filled and lowest empty Kohn–Sham levels are given where they lie at the guest, shifted for its images, which can put them outside the gap.", "cells": "The film is modelled by 6 periodic cells, with no surface, which were chosen from 8 for a low energy and a wide gap. First the learned potential PET-MAD-S 1.6 quenched them from the melt at a median rate of about 60 K/ps, with springs to keep hot anions from pairing. r²SCAN, in an earlier build of our DFT code, then aged each by keeping whichever of over 100 local disturbances lowered it, and r²SCAN+rVV10 relaxed it to zero stress. This record uses 4 of them.", "check_against_measurements": "We found no measured energy of solution or charge level to check these against. Ten ions' bonds in silica, two silicate glasses and As₂Se₃ were a mean of 3.7% from those in X-ray absorption, and mostly too long, which missed our mark of 3%. The measured ions have compensating charges nearby, which these lack, and six are in a glass of another composition.", "known_errors": "Cells scatter by a median 0.14 eV, and in 10 trials another seed's first search moved the stablest energy by a mean of 0.15 eV (each about 6% of a typical one), and at worst by 0.65 eV. In cells four times as large, 9 energies at charge +1 moved by a mean of 0.02 eV (about 1%), 16 at +2 by 0.10 eV (2%), and 10 at higher charges by 0.25 eV (5%), and at worst by 0.53 eV. About a tenth of charged sites have a potential that is centred away from the guest, and can be further off. VASP's r²SCAN, at the same structures, differed from 21 energies of solution by a mean of 0.04 eV (1.5%). A search twice as hard found a site over 0.1 eV lower for 16 of 81 charges, and ended that much higher for 3. Real films have rarer and deeper sites, and other defects, than a few small cells do, and their density may differ.", "film_alone": {"atoms_in_a_cell": {"Al": 44, "O": 66}, "density_g_per_cm3": 3.18, "r²SCAN_permittivity_at_Γ_as_a_median_of_three_cells": {"static": 7.99, "optical": 2.79}, "gap_at_Γ_eV": {"r²SCAN": 4.46, "r²SCAN+rVV10": 4.38, "PBEsol": 3.7, "HSE06": 5.53, "DD-PBE0": 7.41}}, "definitions": "An energy of solution is that of moving one atom from its own crystal (hcp Tl, relaxed in each semilocal method on a dense mesh), or from the vacuum, to the lowest site found in a cell. Any electrons go to or from the middle of that method's gap. A real contact sets another Fermi level, and each eV higher adds the charge × 1 eV, so a negative energy needn't mean that the metal dissolves. A charge is the whole cell's, and needn't be the guest's oxidation state. Its images are corrected by Kumagai and Oba's scheme. Charges from 0 to +3 were tried. A learned potential relaxed over 100 starts in a cell, in its voids and its bonds, and at each charge r²SCAN relaxed the lowest few and some others. In cell 1 r²SCAN also started from low sites found there for Pb and K. In cell 2 r²SCAN also started from low sites found there for Nb, Cs and Fe. In cell 3 r²SCAN also started from low sites found there for Mo, Pb and Rh. In cell 4 r²SCAN also started from low sites found there for Y, La and Zr. The guest replaces no atom, so a slow reaction with the film could end lower. A charge has values only if r²SCAN leaves no loose electron, hole or spin in the film in at least half of the cells, though the film's own bonds may take up or give a pair of electrons. A level under 0 or over the gap lies in a band. Two of the film's atoms count as bonded up to 0.33 Å over their covalent radii's sum, unless both are Si, Ge, B or P and they share two or more N, O or C neighbours. A bond is listed as broken or made only if their distance also changes by over 0.5 Å, and a metal's contacts with metals, Si or Ge aren't listed.", "stablest_charge_at_mid-gap": {"r²SCAN": "+1", "r²SCAN+rVV10": "+1", "PBEsol": "+1", "HSE06": "+1", "DD-PBE0": "+1"}, "references'_moments_μB": {"the_free_atom": 1.0}, "mean_charge_levels_over_the_valence_edge_eV": {"r²SCAN": {"+3/+1": 0.71, "+1/0": 4.16}, "r²SCAN+rVV10": {"+3/+1": 0.71, "+1/0": 4.12}, "PBEsol": {"+3/+1": 0.51, "+1/0": 3.74}, "HSE06": {"+3/+1": 1.59, "+1/0": 5.08}, "DD-PBE0": {"+3/+1": 2.7, "+1/0": 6.29}}, "methods_agree_on": {"the_stablest_charge": true, "the_sign_from_its_crystal": true, "the_sign_from_the_free_atom": true}, "by_charge": {"0": {"mean_from_its_crystal_eV": {"r²SCAN": 2.56, "r²SCAN+rVV10": 2.29, "PBEsol": 2.38}, "mean_from_the_free_atom_eV": {"r²SCAN": 0.47, "r²SCAN+rVV10": -0.06, "PBEsol": -0.01, "HSE06": 0.96, "DD-PBE0": 0.97}, "r²SCAN_lowest_sites": {"cell 1": {"from_its_crystal_eV": 2.83, "the_same_in_VASP_6.6.1_eV": 2.84, "film's_bonds_changed": "none", "neighbours_Å": "O 2.42, O 2.66", "guest's_Bader_charge_e": 0.15, "cell's_moment_μB": 1.0, "guest's_Hirshfeld_moment_μB": 0.4}, "cell 2": {"from_its_crystal_eV": 2.45, "film's_bonds_changed": {"broken": {"Al–O": 13}, "made": {"Al–O": 15}}, "neighbours_Å": "O 2.47, O 2.70", "guest's_Bader_charge_e": 0.74, "cell's_moment_μB": 1.0, "guest's_Hirshfeld_moment_μB": 0.01}, "cell 3": {"film's_bonds_changed": "none", "neighbours_Å": "O 2.51, Al 2.66, Al 2.89, Al 2.92", "guest's_Bader_charge_e": 0.06, "cell's_moment_μB": 1.0, "guest's_Hirshfeld_moment_μB": 0.37, "highest_filled_level": {"over_the_film's_valence_edge_eV": 3.02, "share_on_the_guest": 0.33}, "lowest_empty_level": {"over_the_film's_valence_edge_eV": 4.3, "share_on_the_guest": 0.32}, "atoms_within_3.6_Å_of_the_guest_xyz": "O 1.83 1.20 -1.23; Al -1.32 1.20 1.97; O -2.26 -1.53 -0.59; Al 1.08 -2.67 -0.31; O 1.93 -1.80 1.21; Al -1.25 -1.66 -2.05; O -1.46 2.50 0.67; O -1.64 -0.46 2.60; O 0.20 1.14 2.90; O 1.23 2.79 1.03; O -1.29 2.04 -2.13; Al 2.41 -0.12 -2.14; O -0.45 -3.15 0.58; O 0.31 -2.58 -1.98; O 2.61 -1.60 -1.21; Al -2.47 2.21 -0.81; Al 2.27 2.56 -0.32; O -1.41 -0.32 -3.12"}, "cell 4": {"film's_bonds_changed": "none", "neighbours_Å": "O 2.61, Al 2.83, Al 3.25", "guest's_Bader_charge_e": 0.18, "cell's_moment_μB": 1.0, "guest's_Hirshfeld_moment_μB": 0.36, "highest_filled_level": {"over_the_film's_valence_edge_eV": 3.17, "share_on_the_guest": 0.34}}}}, "+2": {"mean_from_its_crystal_eV": {"r²SCAN": 2.63, "r²SCAN+rVV10": 2.33, "PBEsol": 2.36}, "mean_from_the_free_atom_eV": {"r²SCAN+rVV10": -0.02, "PBEsol": -0.02, "HSE06": 0.45, "DD-PBE0": 0.06}, "r²SCAN_lowest_sites": {"cell 1": {"from_its_crystal_eV": 2.49, "the_same_in_VASP_6.6.1_eV": 2.5, "charge_correction_in_that_eV": 0.65, "film's_bonds_changed": {"broken": {"Al–O": 8}, "made": {"Al–O": 7}}, "neighbours_Å": "O 2.60, O 2.62, O 2.67, O 2.68, O 2.70", "guest's_Bader_charge_e": 0.75, "cell's_moment_μB": 1.0, "highest_filled_level": {"over_the_film's_valence_edge_eV": -0.08, "share_on_the_guest": 0.33}, "lowest_empty_level": {"over_the_film's_valence_edge_eV": 1.01, "share_on_the_guest": 0.0}, "atoms_within_3.6_Å_of_the_guest_xyz": "O -1.39 -0.55 -2.13; O 0.44 1.42 -2.16; O 1.91 -1.71 0.72; O -2.29 -0.19 1.39; O 1.50 2.21 0.40; O -2.26 1.32 -1.25; O -1.05 -2.79 1.01; O 1.86 -0.80 -2.42; Al -1.26 1.23 -2.69; Al 1.04 2.79 -1.21; Al 0.75 -3.01 0.98; Al -3.16 0.87 0.17; Al 2.80 -1.46 -0.97; Al -2.68 -1.85 0.56; O 3.27 0.31 -0.64; Al 3.11 1.43 0.64"}, "cell 2": {"from_its_crystal_eV": 2.76, "charge_correction_in_that_eV": 0.71, "film's_bonds_changed": {"broken": {"Al–O": 13}, "made": {"Al–O": 15}}, "neighbours_Å": "O 2.59, O 2.69", "guest's_Bader_charge_e": 0.8, "cell's_moment_μB": 1.0, "guest's_Hirshfeld_moment_μB": 0.03}}}, "+3": {"mean_from_its_crystal_eV": {"r²SCAN": 3.67, "r²SCAN+rVV10": 3.33, "PBEsol": 3.16}, "mean_from_the_free_atom_eV": {"r²SCAN": 1.59, "r²SCAN+rVV10": 0.97, "PBEsol": 0.77, "HSE06": 1.01, "DD-PBE0": 0.38}, "r²SCAN_lowest_sites": {"cell 1": {"from_its_crystal_eV": 3.8, "the_same_in_VASP_6.6.1_eV": 3.87, "charge_correction_in_that_eV": 1.42, "film's_bonds_changed": {"broken": {"Al–O": 8}, "made": {"Al–O": 6}}, "neighbours_Å": "O 2.17, O 2.17, O 2.26, O 2.40, O 2.47", "guest's_Bader_charge_e": 1.6, "cell's_moment_μB": 0, "highest_filled_level": {"over_the_film's_valence_edge_eV": -0.92, "share_on_the_guest": 0.01}, "lowest_empty_level": {"over_the_film's_valence_edge_eV": 1.19, "share_on_the_guest": 0.36}, "atoms_within_3.6_Å_of_the_guest_xyz": "O 1.54 -1.34 0.72; O -0.98 -0.59 -1.85; O 0.64 1.46 -1.60; O -1.82 1.46 -0.58; O -1.77 -0.09 1.72; Al -1.10 1.30 -2.21; O 1.63 2.20 0.88; O 2.09 -0.70 -2.05; Al -2.95 1.02 0.66; Al -2.48 -1.76 0.99; O -0.92 -2.77 1.40; Al 0.86 -2.88 1.30; Al 1.27 2.93 -0.73; Al 2.96 -1.33 -0.55; O 3.44 0.48 -0.26; Al -2.32 -1.71 -2.05; O -2.22 -2.69 -0.57"}, "cell 2": {"from_its_crystal_eV": 3.92, "charge_correction_in_that_eV": 1.6, "film's_bonds_changed": {"broken": {"Al–O": 8}, "made": {"Al–O": 5}}, "neighbours_Å": "O 1.97, O 2.09, O 2.30, O 2.38, O 2.51, O 2.53", "guest's_Bader_charge_e": 1.66, "cell's_moment_μB": 0, "lowest_empty_level": {"over_the_film's_valence_edge_eV": 2.13, "share_on_the_guest": 0.32}}, "cell 3": {"charge_correction_in_that_eV": 1.26, "film's_bonds_changed": {"broken": {"Al–O": 14}, "made": {"Al–O": 17}}, "neighbours_Å": "O 2.12, O 2.13, O 2.14, O 2.28, O 2.49", "guest's_Bader_charge_e": 1.64, "cell's_moment_μB": 0, "lowest_empty_level": {"over_the_film's_valence_edge_eV": 1.72, "share_on_the_guest": 0.34}}, "cell 4": {"charge_correction_in_that_eV": 1.57, "film's_bonds_changed": {"broken": {"Al–O": 16}, "made": {"Al–O": 20}}, "guest's_Bader_charge_e": 1.7, "cell's_moment_μB": 0, "lowest_empty_level": {"over_the_film's_valence_edge_eV": 0.95, "share_on_the_guest": 0.37}}}}}, "doubts": ["Some of these results are doubtful; see the notes after them."], "notes_on_the_results": {"doubts": ["At charge 0 in cell 2, in r²SCAN, r²SCAN+rVV10, PBEsol, HSE06 and DD-PBE0, an electron lies in the film, away from the guest.", "At charge 0 in cell 2, the program questions the state or energy in HSE06 and DD-PBE0 (gap_may_close).", "At charge +1 in cell 3, the film ends 0.27 eV lower in r²SCAN once the guest is taken out again, and that gain isn't counted.", "At charge +2 in cell 2, in r²SCAN, r²SCAN+rVV10, PBEsol, HSE06 and DD-PBE0, a hole lies in the film, or in a new bond between its anions.", "At charge +2 in cell 3, the film ends 0.27 eV lower in r²SCAN once the guest is taken out again, and that gain isn't counted.", "At charge +2 in cell 4, the charge may only just stay at the guest, as it didn't in the search's first look, which can have been at another site.", "At charge +2, the cells' sites rank quite differently in PBEsol than in r²SCAN, so the mean there is probably too high, and its levels unsure.", "At charge +3, the cells' sites rank quite differently in PBEsol than in r²SCAN, so the mean there is probably too high, and its levels unsure."]}, "run_times": ["relaxations with a learned potential, and not DFT, 32 runs (111 atoms): 5 to 26 s each on one shared H100.", "relaxations at each charge, in r²SCAN at the searches' cutoff, in our DFT code, 4 runs (111 atoms): 1,143 to 2,602 s each on 8 vCPUs (AMD EPYC 9755, Intel Xeon).", "relaxations at each charge, in r²SCAN at the searches' cutoff, in our DFT code, 20 runs (111 atoms): 117 to 1,160 s each on 4 vCPUs (AMD EPYC 9755, Intel Xeon).", "relaxations of the film with the guest taken out, in r²SCAN at the searches' cutoff, in our DFT code, 14 runs (110 atoms): 74 to 400 s each on 4 vCPUs (AMD EPYC 9755).", "single points in r²SCAN, with the search for lower states, in our DFT code, 14 runs (110 atoms): 36 to 163 s each on 8 vCPUs (AMD EPYC 9755).", "single points in r²SCAN, then r²SCAN+rVV10, then PBEsol, with the search for lower states, in our DFT code, 20 runs (110 to 111 atoms): 32 to 287 s each on 8 vCPUs (AMD EPYC, AMD EPYC 9755, Intel Xeon).", "single points in HSE06, then DD-PBE0, with the search for lower states, in our DFT code, 4 runs (110 atoms): 12 to 19 s each on one H200.", "single points in HSE06, then DD-PBE0, with the search for lower states, in our DFT code, 16 runs (111 atoms): 13 to 36 s each on one H100.", "the free atom in r²SCAN, in our DFT code (1 atoms): 1,729 s on 8 vCPUs (Intel Xeon).", "the free atom in r²SCAN+rVV10, in our DFT code (1 atoms): 663 s on 8 vCPUs (AMD EPYC).", "the free atom in PBEsol, in our DFT code (1 atoms): 1,357 s on 8 vCPUs (Intel Xeon).", "the free atom in HSE06, in our DFT code (1 atoms): 475 s on 8 vCPUs (Intel Xeon).", "the free atom in DD-PBE0, in our DFT code (1 atoms): 887 s on 8 vCPUs (Intel Xeon).", "the guest's own crystal, relaxed in r²SCAN, in our DFT code (2 atoms): 27 s on 8 vCPUs (AMD EPYC).", "the guest's own crystal, relaxed in r²SCAN+rVV10, in our DFT code (2 atoms): 35 s on 8 vCPUs (Intel Xeon).", "the guest's own crystal, relaxed in PBEsol, in our DFT code (2 atoms): 21 s on 8 vCPUs (Intel Xeon)."]}